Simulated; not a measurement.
{"material": "amorphous SiO₂/largely crystalline HfO₂ with an oxide layer of Bi", "family": "dipole layers between amorphous silica and largely crystalline hafnia", "design": {"dopant": "Bi", "codopant": null, "share": 50}, "added_cations_1e14_per_cm2": {"Bi": 7.26}, "method": "Learned potentials made this structure. NEP89 quenched the two films, and PET-MAD relaxed them, and then, with every mass set to 25 u, melted the middle of the stack at 5000 K, held it at 3200 K for 4.5 ps, cooled it to 1400 K in 9 ps and then to 100 K, and relaxed it. r²SCAN at 500 eV (PAW, Γ point, dipole correction) then relaxed it for up to 12 steps, towards 0.12 eV/Å. Atoms tagged 0 stayed where the potentials put them, and those tagged 2 moved as one body. The undoped stacks' and crystalline oxides' values were calculated beforehand in the DFT code, with the same PAW files. A threshold shift is the vacuum step of a blank, which is the same stack with a layer of HfO₂, less this stack's.", "check_against_measurements": "This method missed its check: for six elements, differences between mean shifts were 0.32 V off, where 0.25 was allowed and predicting no change gives 0.44. That supports a large change's direction, and not its size. The other quantities are unchecked. No measured shift was compared for Bi.", "limits": "There is no silicon channel, gate metal or fixed charge, and the layer was put at the interface by hand. The potentials have no explicit long-range electrostatics. PET-MAD's energies favour large dipoles more than r²SCAN's do, so it probably exaggerates differences between layers. The slab's free faces can set its gap. The melt's height is fixed by an assumed volume for each oxide, which the added thickness mostly repeats.", "note": "This is one small glass. Its step scatters from glass to glass by 0.6 to 1.2 V, depending on the layer, so only the mean of many is a prediction. A state's shares are as the DFT code divides it among the atoms, and another division would give other shares.", "zero_of_the_shifts": "The blank only adds HfO₂ to HfO₂, which should shift nothing, yet its vacuum step lies 0.26 ± 0.05 V from that of the stack with no layer, for an unknown cause. So the zero of these shifts is unsure by about that much, and those from the blank were mostly more negative than the measured ones.", "threshold_shift_of_all_cells_V": {"mean": -0.673, "standard_error": 0.064, "cells": 128, "mean_from_the_stack_with_no_layer": -0.408}, "r2SCAN": {"vacuum_step_hafnia_less_silica_eV": -0.568, "slab_gap_eV": 3.668, "highest_filled_state_shares": {"Si": 0.0, "O": 0.82, "Hf": 0.03, "Bi": 0.15}, "lowest_empty_state_shares": {"Si": 0.0, "O": 0.42, "Hf": 0.06, "Bi": 0.52}, "threshold_shift_V": -1.349, "largest_force_left_eV_per_angstrom": 0.113, "dopants": {"Bi": {"effective_coordination_number": 3.67, "oxygen_bond_angstrom": 2.184, "share_of_its_oxygens_on_Si": 0.16, "share_of_its_oxygens_on_Hf": 0.63}}, "Si_O_Si_bridges": 46, "oxygens_on_one_Si": 4, "O_O_bonds": 0}, "structure_from_the_learned_potentials": {"cell_angstrom": [10.5, 10.5, 30.0], "elements": "Si Si O O Si O Si O O O O O Si O O O Si O O O O Si O O Si O O O O O Si O O O O O O Si O O Si O O O Si O O O O O O Si O Si O O O Si O Si Si O Si Si Si Si Si O Si O Si O O O O Hf O Hf O O Hf O O Hf Hf Hf O Hf Hf O Hf O O O O O O O O Hf Hf O O O Hf Hf O Hf O O O O O Hf O O Hf Hf O O O Hf O O O O O Hf O O O Hf Hf O O O O Hf Hf Hf O O O O O O Bi O O Bi Bi O O O Bi Bi Bi Bi O O O O Bi O", "tags": "11101100101010010100111100111001100011101110011100100000011110100000011022212222111112112111122221212221221222112112221111211121112221221121212111111111111111111111", "positions_angstrom": [[8.988, 6.778, 11.722], [0.56, 4.48, 11.801], [9.337, 7.515, 10.291], [8.092, 8.083, 7.919], [0.224, 2.851, 9.252], [8.457, 7.8, 12.875], [3.524, 4.917, 7.945], [3.116, 3.634, 7.0], [1.716, 9.635, 10.548], [4.098, 6.416, 5.453], [4.091, 3.328, 11.55], [0.769, 2.7, 6.024], [1.456, 9.786, 12.182], [2.774, 8.664, 6.423], [2.64, 6.227, 7.586], [7.568, 1.341, 9.922], [5.498, 5.743, 6.085], [0.529, 4.187, 10.185], [1.29, 6.825, 5.497], [4.812, 10.078, 6.017], [4.153, 8.709, 10.553], [4.361, 4.681, 10.72], [10.2, 5.818, 12.164], [3.521, 0.832, 10.792], [6.309, 0.128, 6.211], [5.06, 5.32, 7.592], [5.768, 7.851, 12.469], [1.878, 4.675, 12.715], [3.328, 4.617, 9.49], [6.863, 2.955, 7.654], [2.055, 2.389, 6.98], [5.176, 2.095, 9.392], [4.202, 6.147, 11.405], [10.346, 6.828, 7.838], [1.585, 2.335, 8.538], [8.13, 5.674, 8.932], [0.385, 0.474, 12.502], [7.288, 0.89, 11.467], [5.858, 1.487, 11.907], [6.619, 6.899, 6.029], [10.015, 1.695, 11.917], [10.219, 1.739, 10.308], [6.148, 7.12, 9.92], [3.594, 10.123, 8.452], [2.75, 7.057, 6.192], [7.747, 5.748, 11.488], [5.902, 4.539, 10.176], [7.265, 9.805, 11.752], [6.418, 1.572, 5.452], [9.166, 7.465, 5.597], [8.481, 1.485, 12.369], [3.431, 10.082, 6.846], [10.021, 4.987, 6.087], [7.791, 7.989, 6.312], [2.642, 0.963, 6.482], [6.151, 4.342, 5.478], [6.517, 0.387, 7.796], [5.065, 7.503, 11.056], [1.008, 8.345, 12.835], [3.231, 9.942, 10.026], [4.654, 1.938, 10.927], [9.66, 3.036, 8.007], [6.979, 5.716, 10.066], [9.029, 7.041, 8.759], [10.364, 6.546, 6.227], [6.956, 3.012, 6.021], [6.589, 1.735, 8.682], [8.534, 3.008, 5.625], [9.867, 3.431, 6.432], [10.376, 3.158, 12.509], [7.077, 8.711, 12.945], [7.341, 9.453, 5.759], [6.002, 7.348, 24.542], [8.394, 9.096, 22.535], [3.194, 0.347, 24.489], [5.545, 3.837, 19.136], [5.673, 2.097, 22.731], [9.811, 0.344, 23.02], [6.001, 0.348, 24.542], [3.145, 9.098, 22.532], [6.618, 9.053, 16.46], [1.738, 0.373, 20.654], [9.561, 9.097, 19.008], [2.927, 2.071, 20.375], [0.304, 7.407, 19.219], [7.146, 9.096, 24.119], [8.492, 8.625, 16.524], [8.218, 2.074, 20.422], [4.56, 7.347, 23.015], [6.867, 5.649, 18.73], [2.903, 9.106, 20.44], [0.416, 0.196, 16.898], [4.296, 9.111, 18.934], [5.673, 5.596, 22.73], [3.144, 2.098, 22.533], [0.752, 0.344, 24.545], [3.144, 5.6, 22.533], [4.35, 2.109, 18.885], [8.442, 3.848, 24.494], [8.187, 5.617, 20.429], [1.897, 5.594, 24.12], [6.001, 3.848, 24.544], [0.422, 9.096, 22.732], [1.639, 5.793, 18.712], [7.147, 5.596, 24.12], [1.897, 2.095, 24.12], [1.718, 1.785, 18.569], [7.146, 2.096, 24.12], [0.752, 3.845, 24.548], [3.192, 3.847, 24.488], [6.996, 7.332, 20.61], [4.282, 7.347, 20.84], [8.394, 2.098, 22.536], [5.543, 7.376, 19.15], [6.741, 9.21, 14.422], [3.194, 7.348, 24.491], [9.81, 7.345, 23.02], [4.561, 3.848, 23.016], [7.01, 0.339, 20.584], [1.596, 9.08, 18.856], [6.863, 2.1, 18.81], [2.901, 5.581, 20.393], [0.422, 5.595, 22.733], [2.55, 5.96, 15.291], [1.674, 2.924, 15.782], [9.521, 7.358, 20.914], [0.421, 2.095, 22.735], [5.568, 0.319, 19.112], [1.757, 7.334, 20.692], [4.284, 0.358, 20.844], [0.754, 7.345, 24.545], [1.898, 9.094, 24.119], [9.81, 3.845, 23.021], [1.81, 3.8, 20.413], [8.443, 7.347, 24.495], [8.443, 0.346, 24.493], [9.544, 0.38, 20.884], [8.141, 9.088, 20.422], [4.561, 0.348, 23.017], [0.307, 0.25, 19.154], [5.672, 9.098, 22.729], [5.605, 7.434, 17.004], [8.394, 5.599, 22.535], [5.895, 0.31, 17.044], [4.347, 5.569, 18.925], [8.93, 3.954, 16.902], [0.25, 3.93, 18.788], [2.846, 10.035, 12.994], [6.818, 9.058, 18.761], [7.464, 5.482, 16.712], [2.988, 8.019, 13.698], [6.207, 3.773, 16.957], [9.522, 3.816, 20.757], [9.48, 5.819, 18.898], [7.787, 2.144, 16.893], [2.339, 1.161, 16.62], [10.388, 8.967, 15.693], [1.064, 4.618, 14.749], [4.296, 3.826, 20.854], [2.495, 8.823, 15.57], [9.394, 1.795, 18.742], [0.52, 7.441, 17.013], [2.716, 7.2, 17.01], [7.0, 3.87, 20.552]]}, "structure_after_r2SCAN": {"cell_angstrom": [10.5, 10.5, 30.0], "elements": "Si Si O O Si O Si O O O O O Si O O O Si O O O O Si O O Si O O O O O Si O O O O O O Si O O Si O O O Si O O O O O O Si O Si O O O Si O Si Si O Si Si Si Si Si O Si O Si O O O O Hf O Hf O O Hf O O Hf Hf Hf O Hf Hf O Hf O O O O O O O O Hf Hf O O O Hf Hf O Hf O O O O O Hf O O Hf Hf O O O Hf O O O O O Hf O O O Hf Hf O O O O Hf Hf Hf O O O O O O Bi O O Bi Bi O O O Bi Bi Bi Bi O O O O Bi O", "tags": "11101100101010010100111100111001100011101110011100100000011110100000011022212222111112112111122221212221221222112112221111211121112221221121212111111111111111111111", "positions_angstrom": [[9.039, 6.736, 11.708], [0.634, 4.46, 11.779], [9.392, 7.476, 10.283], [8.092, 8.083, 7.919], [0.224, 2.849, 9.247], [8.573, 7.802, 12.839], [3.524, 4.917, 7.945], [3.116, 3.634, 7.0], [1.714, 9.619, 10.536], [4.098, 6.416, 5.453], [4.155, 3.319, 11.559], [0.769, 2.7, 6.024], [1.44, 9.769, 12.173], [2.774, 8.664, 6.423], [2.64, 6.227, 7.586], [7.599, 1.399, 9.896], [5.498, 5.743, 6.085], [0.513, 4.186, 10.164], [1.29, 6.825, 5.497], [4.812, 10.078, 6.017], [4.173, 8.735, 10.576], [4.387, 4.685, 10.735], [10.196, 5.735, 12.186], [3.491, 0.856, 10.753], [6.309, 0.128, 6.211], [5.06, 5.32, 7.592], [5.915, 7.923, 12.376], [2.007, 4.742, 12.566], [3.352, 4.635, 9.502], [6.863, 2.955, 7.654], [2.055, 2.389, 6.98], [5.176, 2.086, 9.384], [4.292, 6.161, 11.42], [10.346, 6.828, 7.838], [1.585, 2.335, 8.538], [8.13, 5.674, 8.932], [0.251, 0.354, 12.461], [7.343, 0.93, 11.434], [5.856, 1.384, 11.867], [6.619, 6.899, 6.029], [10.042, 1.69, 11.903], [10.239, 1.725, 10.294], [6.154, 7.118, 9.856], [3.594, 10.123, 8.452], [2.75, 7.057, 6.192], [7.746, 5.769, 11.478], [5.92, 4.528, 10.166], [7.486, 9.842, 11.663], [6.418, 1.572, 5.452], [9.166, 7.465, 5.597], [8.478, 1.648, 12.329], [3.431, 10.082, 6.846], [10.021, 4.987, 6.087], [7.791, 7.989, 6.312], [2.642, 0.963, 6.482], [6.151, 4.342, 5.478], [6.517, 0.387, 7.796], [5.121, 7.526, 11.024], [1.17, 8.296, 12.84], [3.221, 9.945, 10.023], [4.66, 1.918, 10.917], [9.66, 3.036, 8.007], [6.979, 5.716, 10.056], [9.029, 7.041, 8.759], [10.364, 6.546, 6.227], [6.956, 3.012, 6.021], [6.589, 1.735, 8.682], [8.534, 3.008, 5.625], [9.867, 3.431, 6.432], [10.573, 3.092, 12.516], [7.236, 8.762, 12.858], [7.341, 9.453, 5.759], [6.527, 7.493, 24.389], [8.919, 9.242, 22.382], [3.719, 0.492, 24.336], [6.066, 3.982, 18.991], [6.198, 2.243, 22.578], [10.336, 0.489, 22.867], [6.526, 0.493, 24.389], [3.669, 9.244, 22.379], [7.031, 9.221, 16.338], [2.251, 0.519, 20.504], [10.069, 9.251, 18.84], [3.448, 2.22, 20.231], [0.809, 7.562, 19.077], [7.67, 9.242, 23.966], [8.924, 8.929, 16.289], [8.738, 2.219, 20.282], [5.085, 7.493, 22.862], [7.395, 5.794, 18.586], [3.417, 9.255, 20.288], [0.915, 0.414, 16.751], [4.808, 9.246, 18.784], [6.198, 5.742, 22.577], [3.669, 2.244, 22.38], [1.277, 0.489, 24.392], [3.669, 5.746, 22.38], [4.864, 2.268, 18.742], [8.967, 3.994, 24.341], [8.707, 5.762, 20.281], [2.422, 5.74, 23.967], [6.526, 3.994, 24.391], [0.947, 9.241, 22.579], [2.162, 5.96, 18.559], [7.672, 5.742, 23.967], [2.422, 2.24, 23.967], [2.251, 1.925, 18.415], [7.671, 2.242, 23.967], [1.277, 3.991, 24.395], [3.717, 3.992, 24.335], [7.521, 7.479, 20.466], [4.802, 7.488, 20.689], [8.918, 2.244, 22.383], [6.066, 7.514, 19.015], [6.903, 9.322, 14.304], [3.718, 7.493, 24.338], [10.334, 7.49, 22.867], [5.086, 3.994, 22.863], [7.528, 0.485, 20.449], [2.112, 9.227, 18.694], [7.377, 2.24, 18.683], [3.429, 5.732, 20.249], [0.946, 5.74, 22.58], [2.897, 6.214, 15.069], [2.32, 3.17, 15.627], [10.041, 7.509, 20.756], [0.946, 2.241, 22.582], [6.077, 0.47, 18.984], [2.272, 7.487, 20.545], [4.798, 0.506, 20.689], [1.278, 7.49, 24.392], [2.423, 9.239, 23.966], [10.334, 3.99, 22.868], [2.329, 3.952, 20.248], [8.968, 7.493, 24.342], [8.968, 0.491, 24.34], [10.068, 0.529, 20.724], [8.657, 9.24, 20.269], [5.086, 0.494, 22.864], [0.828, 0.4, 18.997], [6.197, 9.243, 22.576], [6.115, 7.545, 16.873], [8.918, 5.744, 22.382], [6.344, 0.485, 16.915], [4.867, 5.711, 18.781], [9.442, 4.102, 16.666], [0.785, 4.096, 18.628], [2.778, 10.212, 12.981], [7.323, 9.213, 18.614], [7.954, 5.624, 16.546], [3.257, 8.2, 13.602], [6.737, 3.912, 16.838], [10.049, 3.959, 20.599], [10.002, 5.955, 18.745], [8.317, 2.28, 16.773], [2.857, 1.341, 16.45], [10.865, 9.169, 15.58], [1.432, 4.779, 14.685], [4.815, 3.976, 20.706], [2.999, 9.031, 15.5], [9.899, 1.953, 18.584], [0.988, 7.606, 16.876], [3.194, 7.35, 16.871], [7.519, 4.021, 20.411]]}, "run_times": ["melt and quench of 2 cells with the learned potential PET-MAD, 64 runs (164 atoms): 2,056 to 6,137 s each on 4 vCPUs (AMD EPYC, Intel Xeon).", "r²SCAN relaxation, 128 runs (164 atoms): 102 to 1,683 s each on 16 vCPUs (AMD EPYC, Intel Xeon).", "HSE06 single point, 4 runs (164 atoms): 392 to 1,036 s each on 16 vCPUs (AMD EPYC, Intel Xeon)."]}